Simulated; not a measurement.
{"formula": "ZrIr2In7", "space_group": "I4/mmm", "property": "orbital make-up of the electronic states", "method": {"name": "r²SCAN, with Löwdin's projections of the states", "program": "our DFT code", "known_error": "In our tests on 61 crystals, our DFT code and VASP agreed within 0.05 eV on a centre and 1 point on a share nine times in ten, but another choice of orbitals often changes a share by 10 to 60% of itself, and typically moves a centre by 0.1 eV, or by 0.3 for an early metal's d and 0.7 for a metal's p."}, "notes": ["Our DFT code projects the states on free atoms' orbitals, made orthogonal by Löwdin's method, and our own script averages over energy, so counts and shares are approximate.", "A shell's centre is the mean energy of the middle 80% of its filled states, over all its element's atoms, and its marks are the means around their 10% and 90% points. Its count includes its share of the bonds, so a formally empty shell has one too.", "Energies are from the Fermi level, and states are counted down to −12 eV, or −17 for Zr 4d, In 5s and In 5p. A shell may have gaps between its marks, so its centre is a mean and needn't be a level. Weight in a distant band can pull a mark far out, and the centre too.", "Densities of states are of both spins, and are converged to about 5%, except beside narrow peaks and in dips. Those at the Fermi level are averaged over about 0.1 eV, so beside a steep edge they take in its tail.", "The rest of the states lies in shells that aren't named, such as most elements' outer s, or in no orbital, as between the atoms. Most metals' empty p shells aren't projected on, so their neighbours' counts and shares take in part of that weight.", "These states are calculated without spin–orbit coupling, which would split In 5p and Ir 5d."], "structure": {"cell": {"a": 4.49, "c": 21.541}, "sites": [["Zr", "2a", 0, 0, 0], ["Ir", "4e", 0, 0, 0.171], ["In", "2b", 0, 0, 0.5], ["In", "4d", 0, 0.5, 0.25], ["In", "8g", 0, 0.5, 0.1042]], "relaxed_in": "r²SCAN", "starting_structure": "a calculated one, made by putting other elements into a structure from the Materials Project or the Crystallography Open Database and relaxing it with the learned potential PET-OMat"}, "values": {"filled_shells": {"Zr 4d": {"electrons_per_atom": 3.2, "centre_eV": -2.0, "lower_mark_eV": -5.6, "upper_mark_eV": -0.3}, "Ir 5d": {"electrons_per_atom": 8.2, "centre_eV": -2.41, "lower_mark_eV": -4.2, "upper_mark_eV": -1.0}, "In 5s": {"electrons_per_atom": 1.0, "centre_eV": -6.0, "lower_mark_eV": -8.9, "upper_mark_eV": -2.6}, "In 5p": {"electrons_per_atom": 2.0, "centre_eV": -3.57, "lower_mark_eV": -7.7, "upper_mark_eV": -0.7}}, "states_at_the_fermi_level_per_eV_per_atom": 0.3, "mean_states_per_eV_per_atom_in_ranges_from_the_fermi_level": {"−1.5 to 0 eV": 0.53, "−0.3 to 0 eV": 0.41, "0 to 0.3 eV": 0.3, "0 to 1.5 eV": 0.4}, "shares_at_the_fermi_level_percent": {"In 5p": 41, "Ir 5d": 27, "Zr 4d": 20, "In 5s": 7, "the rest": 6}, "states_at_the_fermi_level_per_eV_per_atom_of_its_element": {"Zr 4d": 0.59, "Ir 5d": 0.41, "In 5s": 0.028, "In 5p": 0.18}}, "ground_state": {"method": "r²SCAN", "program": "our DFT code", "energy_above_hull_meV_per_atom": 29, "magnetic_order": "none"}, "notes_on_the_results": {"notes": ["Within 1.5 eV of the Fermi level the density of states, per eV and atom and averaged over about 0.1 eV, is highest (0.66) at the lower end of that range. Within 1.5 eV of the Fermi level it is lowest (0.29) at +0.30 eV."]}, "run_times": {"this_property": ["Our DFT code, r²SCAN single point with density of states (10 atoms, 8×8×8 k-mesh, 15×15×15 k-mesh for the density of states): 31 s on 16 vCPUs (AMD EPYC)."]}}